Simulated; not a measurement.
{"formula": "Ag2Mo2O7", "space_group": "P-1", "property": "point defect", "of": {"defect": "interstitial Ag"}, "method": {"name": "DD-RSH-CAM supercell at one k-point, with the atoms held where r²SCAN left them after a search in PBEsol, and corrected for its size", "program": "VASP 6.6.1, with our DFT code for the band gap and the permittivities, and pydefect 0.10.1 for the correction"}, "notes": ["Charges from +3 to −1 were calculated, in a supercell of 88 atoms whose images lie 10.0 Å apart. There, at one mean-value k-point, away from Γ, VASP relaxed nine defect structures with PBEsol, and then, with r²SCAN, the best at each charge that the defect held. A relaxation stops, often at its first step in the second functional, once it is predicted to gain under 4 meV more in the first or 8 meV in the second, and that gain is counted. One that runs out of steps may have up to 50 meV left. The size correction (after Kumagai and Oba) uses a static permittivity of 10 to 24 by axis.", "Where Ag has a partly filled d or f shell, its levels are less sure, since its structures and spins come from semilocal functionals, and a hybrid too can misplace such a shell.", "Each charge's spin was chosen at a k-point that splits degenerate levels, and in PBEsol unless another came close there, so a higher one may be the true one. Only its likeliest places were calculated, so a lower one may have been missed. Only the nearest neighbours are listed, so longer bonds may be left out.", "The remaining notes are on the crystal's structure and ground state.", "r²SCAN puts Cu's and Ag's filled d levels too high, so such a compound's gap is typically 0.8 to 1.5 eV too narrow, and can close."], "caution": "Some of these results are doubtful; see the notes after them.", "values": {"host_band_gap_eV": 4.07, "stable_charges": [1, 0], "further_charges_may_be_stable": true, "transition_levels": [{"charges": "+1/0", "above_valence_band_eV": 3.25, "below_conduction_band_eV": 0.82}]}, "structure": {"cell": {"a": 6.07, "b": 7.523, "c": 7.672, "alpha": 111.51, "beta": 92.5, "gamma": 113.14}, "sites": [["Ag", "2i", 0.2061, 0.2135, 0.2255], ["Ag", "2i", 0.2266, 0.7286, 0.5428], ["Mo", "2i", 0.2408, 0.7295, 0.0433], ["Mo", "2i", 0.3293, 0.3247, 0.7472], ["O", "2i", 0.075, 0.3789, 0.8928], ["O", "2i", 0.1388, 0.7502, 0.8383], ["O", "2i", 0.1669, 0.0537, 0.6667], ["O", "2i", 0.2501, 0.3902, 0.5647], ["O", "2i", 0.3571, 0.6409, 0.2682], ["O", "2i", 0.374, 0.9904, 0.2174], ["O", "2i", 0.4955, 0.3347, 0.0329]], "relaxed_in": "r²SCAN", "starting_structure": "a measured one from the Crystallography Open Database"}, "ground_state": {"method": "r²SCAN", "program": "our DFT code", "energy_above_hull_meV_per_atom": 0, "magnetic_order": "none"}, "notes_on_the_results": {"notes": ["VASP then ran DD-RSH-CAM on two of the defect's structures and on the perfect cell, with the atoms held. Those are the states that were stable in r²SCAN or might become so, with any other spin that lay lowest in PBEsol but that neither of the two could hold, and the hybrid hasn't tested any other charge. The valence-band top is the perfect cell's highest level, moved by r²SCAN's step from its k-point to the true top, and the gap of 4.1 eV is DD-RSH-CAM's by our DFT code. DD-RSH-CAM's share of exact exchange falls from 100% at short range to 18% at long range, which is the inverse of the crystal's electronic permittivity, and is half way between at 0.3 Å. Where a band edge is made of d levels whose shell isn't full, DD-RSH-CAM's gap can be far too wide: by 1 to 3 eV in the monoxides from MnO to NiO (Liu et al., 2020, J. Phys.: Condens. Matter 32, 015502). In our tests it is 0.7 eV too wide in TiO₂, whose shell is empty, and in LiCoO₂, whose cobalt has no moment, it is 6.5 eV where HSE06 gives 4.2.", "As the Fermi level rises through the gap, the defect's charge goes from +1 to 0. (+1/0) lies 3.25 eV above the valence-band top and 0.82 eV below the conduction-band bottom. No negative state was found to be stable in the gap (but no starting structure put a second electron into the first one's distortion).", "Counting from the valence-band top, the study from r²SCAN's energies, in HSE06's gap of 3.1 eV, has (+1/0) at 2.60 eV. That puts (+1/0) 0.48 eV below HSE06's conduction-band bottom. That study's energy at a charge of 0 isn't plain r²SCAN's, whose self-interaction tends to spread a carrier. The trapped electron's energy is taken from its orbital, as calculated in the same structure without that carrier.", "At a charge of +1, it has 4 O at 2.18 to 2.48 Å, and 2 Ag atoms have moved 1.1 to 1.3 Å away from it. At a charge of 0, with one unpaired electron and 69% of the atoms' spin on one Mo, it has 4 O at 2.20 to 2.52 Å, and 2 Ag atoms have moved 1.2 to 1.3 Å away from it.", "At a charge of 0, DD-RSH-CAM leaves a force of 1.3 eV/Å, net of any in the perfect cell, on an atom, so that state might gain up to some tenths of an eV by relaxing. With self-interaction taken out, the study in r²SCAN traps an electron 0.48 eV from the conduction-band bottom, at a charge of 0. Methods can differ by half an eV or more on such a carrier, even on one structure.", "Another form of this crystal is 2 meV per atom lower, so this one may be unstable to a distortion that this supercell can't hold."], "on_the_method": {"known_error": "This sort of defect wasn't checked systematically, but donors' levels deeper than 0.1 eV were 0.4 eV from measured ones on average, and anion vacancies' 0.2 eV."}}, "run_times": {"this_property": ["Our DFT code, r²SCAN DFPT permittivity and Born charges with their ground state (22 atoms, 64 k-points, further k-points of its own for the field's response): 39 s on 16 vCPUs (Intel Xeon).", "Our DFT code, RPA@r²SCAN dielectric matrix at one q-point with its ground state (22 atoms, 2 k-points, 1,220 empty bands, 150 eV screening cutoff): 41 s on 16 vCPUs (AMD EPYC).", "Our DFT code, DD-RSH-CAM single point (22 atoms, 36 k-points): 2.7 min on 16 vCPUs (Intel Xeon).", "Our DFT code, DD-RSH-CAM's screened stand-in single point with band energies (22 atoms, 36 k-points, bands at 2 k-points): 3.2 min on 16 vCPUs (AMD EPYC).", "Our DFT code, r²SCAN single point (22 atoms, 36 k-points): 15 s on 4 vCPUs (AMD EPYC).", "Our DFT code, HSE06 single point with band energies (22 atoms, 36 k-points, bands at 2 k-points): 2.8 min on 16 vCPUs (AMD EPYC).", "Our DFT code, r²SCAN single point with band energies (22 atoms, 64 k-points, bands at 4 k-points): 10 s on 16 vCPUs (AMD EPYC).", "Our DFT code, r²SCAN DFPT Γ-point phonons, permittivity and Born charges with their ground state (22 atoms, 64 k-points, further k-points of its own for the field's response): 92 s on 16 vCPUs (AMD EPYC).", "pydefect, finite-size charge corrections, 17 runs: 2 to 6 s each on 4 vCPUs (AMD EPYC), summing to 58 s.", "Its runs, timed or not, include those on the perfect crystal, and the semilocal search for the defect's structures."]}}